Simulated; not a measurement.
{"formula": "Cu5ZnGa2", "space_group": "I4/mmm", "property": "Bader charges", "method": {"name": "r²SCAN, with Bader's analysis of the density", "program": "our DFT code", "known_error": "In our tests on over 100 crystals, our DFT code's and VASP's mean charges of an element differed by 0.01 e in the median, and by about 0.3 e at most, in perchlorates, where our DFT code's match a calculation with all the electrons."}, "notes": ["Sites are numbered by element in the order of the structure's list, and are given only where an element's atoms differ by 0.05 e or more.", "A Bader charge is not an oxidation state: in a salt it's usually smaller, and in an alloy it also counts how the atoms share the space.", "Our own script averages the atoms' charges, and gives any maximum of the density on a bond between two like atoms of a non-metal or metalloid to those atoms.", "Electrons between the atoms, as in an electride, count as an atom's unless the density has a maximum there."], "structure": {"cell": {"a": 3.939, "c": 12.913}, "sites": [["Cu", "2a", 0, 0, 0], ["Cu", "8g", 0, 0.5, 0.1223], ["Zn", "2b", 0, 0, 0.5], ["Ga", "4e", 0, 0, 0.2478]], "relaxed_in": "r²SCAN", "starting_structure": "a calculated one from the Alexandria database"}, "values": {"mean_charges_e": {"Cu": -0.11, "Zn": 0.23, "Ga": 0.15}, "charges_of_unlike_sites_e": {"Cu1": -0.04, "Cu2": -0.12}, "mean_basin_volumes_Å3": {"Cu": 12.3, "Zn": 11.9, "Ga": 13.4}}, "ground_state": {"method": "r²SCAN", "program": "our DFT code", "energy_above_hull_meV_per_atom": 61, "magnetic_order": "none"}, "notes_on_the_results": {"notes": ["The remaining notes are on the crystal's structure and ground state.", "Another structure of this formula, one from Alexandria in space group I4/mmm too but with its atoms arranged differently, lies 25 meV per atom below the crystal."]}, "run_times": {"this_property": ["Our DFT code, r²SCAN single point with Bader charges (8 atoms, 972 k-points): 14 s on 4 vCPUs (AMD EPYC)."]}}